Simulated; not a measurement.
{"formula": "SrAl2(PO4)2F2", "space_group": "P2_12_12_1", "property": "lattice thermal conductivity", "of": {"temperature_K": 600}, "method": {"name": "the phonons' Boltzmann equation with three-phonon, four-phonon and isotope scattering, and wave-like tunnelling between branches, on forces from r²SCAN", "program": "The DFT code, phono3py 4.13 and FourPhonon 1.3, with our own scripts for the force constants", "known_error": "In our test of r²SCAN near 300 K on 44 crystals that are bonded in three dimensions, it lay typically 13% above single crystals' measured values and 50% above polycrystals', and one in ten was off by a factor of 2."}, "notes": ["The conductivity is a mean over directions, for the perfect lattice as it is at 0 K, whether or not that survives to this temperature.", "The force constants were fitted to the forces in 70 randomly displaced supercells, with Born charges found by perturbation theory with r²SCAN.", "The strongest bonds set the cubic forces' share, which says little of a loosely held atom.", "The carriers' medians are weighted by the heat that each mode carries, and that of the free path needn't be the product of the other two. These medians follow whichever modes still carry the heat, so more scattering can raise them.", "Branches are counted from the lowest at each wavevector.", "The phonons' mesh has 63 wavevectors, and a listed mode's share of the heat is that of all its equivalent wavevectors together. The modes nearest Γ also stand for the longer waves that the mesh misses, so their shares, and those of the lowest frequencies, depend on the mesh.", "Tunnelling between branches is in the conductivity, and is left out of the shares of the heat and of the medians.", "Wavevectors q are in the reciprocal axes of the conventional cell.", "The remaining notes are on the crystal's structure and ground state.", "The gap in r²SCAN is typically 20 to 30% too narrow, by our tests."], "structure": {"cell": {"a": 4.668, "b": 12.029, "c": 12.206}, "sites": [["Sr", "4a", 0.2473, 0.0042, 0.2633], ["Al", "4a", 0.0054, 0.1439, 0.5021], ["Al", "4a", 0.2475, 0.2499, 0.1067], ["P", "4a", 0.0278, 0.5345, 0.4993], ["P", "4a", 0.2459, 0.2599, 0.7165], ["O", "4a", 0.0118, 0.8058, 0.7188], ["O", "4a", 0.0324, 0.7936, 0.2933], ["O", "4a", 0.092, 0.1055, 0.0948], ["O", "4a", 0.0983, 0.6045, 0.6026], ["O", "4a", 0.1305, 0.6424, 0.1494], ["O", "4a", 0.1506, 0.1618, 0.644], ["O", "4a", 0.2003, 0.9518, 0.9593], ["O", "4a", 0.214, 0.5262, 0.9528], ["F", "4a", 0.0165, 0.2919, 0.9937], ["F", "4a", 0.2145, 0.2632, 0.4614]], "relaxed_in": "r²SCAN", "starting_structure": "a measured one from the Crystallography Open Database"}, "values": {"conductivity_W_per_m_K": 2.0, "conductivity_by_axis_W_per_m_K": {"a": 2.8, "b": 1.5, "c": 1.5}, "isotopically_pure_conductivity_W_per_m_K": 2.0, "conductivity_in_100_nm_grains_W_per_m_K": 1.9, "conductivity_by_axis_within_one_100_nm_grain_W_per_m_K": {"a": 2.7, "b": 1.5, "c": 1.5}, "frequency_below_which_heat_is_carried_in_100_nm_grains_cm-1": {"50%": 106, "90%": 428}, "percent_of_heat_by_the_lowest_three_branches_in_100_nm_grains": 10, "lattice_thermal_diffusivity_mm2_per_s": 0.62, "isochoric_heat_capacity_MJ_per_m3_K": 3.14, "heat_carriers": {"median_free_path_nm": 2.5, "median_speed_km_per_s": 2.0, "median_lifetime_ps": 1.2, "percent_of_heat_capacity_that_carries_half_the_heat": 2.2}, "frequency_below_which_heat_is_carried_cm-1": {"50%": 101, "90%": 424}, "percent_of_heat_by_frequency_cm-1": {"0 to 100": 49, "100 to 200": 23, "200 to 300": 9, "300 to 400": 7, "400 to 500": 7, "500 to 600": 3, "over 600": 2}, "percent_of_heat_by_branch": {"1": 4, "2": 1, "3": 6, "4": 4, "5": 19, "6": 9, "7 to 180": 57}, "modes_that_carry_the_most_heat": [{"branch": 5, "at": "q = (1/7, 1/3, 0)", "equivalent_wavevectors": 4, "frequency_cm-1": 60, "speed_km_per_s": 3.9, "lifetime_ps": 4.5, "percent_of_heat": 4.8}, {"branch": 3, "at": "q = (1/7, 0, 0)", "equivalent_wavevectors": 2, "frequency_cm-1": 49, "speed_km_per_s": 4.1, "lifetime_ps": 5.5, "percent_of_heat": 4.1}, {"branch": 5, "at": "q = (0, 1/3, 1/3)", "equivalent_wavevectors": 4, "frequency_cm-1": 57, "speed_km_per_s": 3.9, "lifetime_ps": 3.7, "percent_of_heat": 3.8}, {"branch": 5, "at": "q = (1/7, 1/3, 1/3)", "equivalent_wavevectors": 8, "frequency_cm-1": 72, "speed_km_per_s": 3.3, "lifetime_ps": 2.5, "percent_of_heat": 3.5}, {"branch": 7, "at": "q = (0, 1/3, 0)", "equivalent_wavevectors": 2, "frequency_cm-1": 67, "speed_km_per_s": 5.1, "lifetime_ps": 2.5, "percent_of_heat": 2.6}, {"branch": 5, "at": "q = (1/7, 0, 1/3)", "equivalent_wavevectors": 4, "frequency_cm-1": 63, "speed_km_per_s": 3.7, "lifetime_ps": 2.4, "percent_of_heat": 2.3}, {"branch": 6, "at": "q = (1/7, 1/3, 1/3)", "equivalent_wavevectors": 8, "frequency_cm-1": 80, "speed_km_per_s": 2.8, "lifetime_ps": 1.8, "percent_of_heat": 1.8}, {"branch": 6, "at": "q = (0, 1/3, 1/3)", "equivalent_wavevectors": 4, "frequency_cm-1": 74, "speed_km_per_s": 3.6, "lifetime_ps": 1.6, "percent_of_heat": 1.5}], "heat_capacity_weighted_anharmonic_linewidth_percent_of_frequency": 3.1, "cubic_forces_at_classical_thermal_displacements_percent_of_harmonic": 17, "four_phonon_percent_of_heat_carrying_phonons_scattering": 14, "tunnelling_percent_of_conductivity": 53}, "ground_state": {"method": "r²SCAN", "program": "dft", "energy_above_hull_meV_per_atom": 0, "magnetic_order": "none"}, "notes_on_the_results": {"notes": ["The conductivity would be 10% higher without four-phonon scattering, and 3% lower in the relaxation-time approximation.", "Our own correction for the longest sound waves, which phono3py's mesh samples poorly, gives 6% of the conductivity.", "The grains' walls are taken to scatter every phonon. The conductivity in grains includes 1.0 W/(m K) of tunnelling, which was calculated again with the walls' scattering added to the modes' widths. The values by axis within one grain include tunnelling.", "Tunnelling isn't calculated again for the mean values without four-phonon scattering and with one isotope of each element, but is held at 1.0 W/(m K).", "By the fitted force constants, the lowest optical mode at Γ is 37 cm⁻¹, moving the atoms mostly along a, with 93% of its kinetic energy on Sr; and the lowest mode of the waves that double the cell, at q = (0, 0, 1/2), is 35 cm⁻¹, with 69% of its kinetic energy on Sr and 15% on O. Under 40 cm⁻¹ the fit can be off by tens of cm⁻¹, and can hide a weak instability. A mode can be low because its atoms are heavy, so these shares needn't show which atom is held most loosely.", "A separate calculation of its harmonic spectrum, by frozen waves, found no imaginary mode at its own wavevectors."]}, "run_times": {"this_property": ["Drawing of randomly displaced supercells: 9 s on 4 vCPUs (AMD EPYC).", "r²SCAN single point, 74 runs: from 6 s (180 atoms, 1 k-point) to 1.7 min (300 atoms, 4 k-points) on 16 vCPUs, summing to 37 min.", "r²SCAN DFPT permittivity and Born charges with their ground state (60 atoms, 12 k-points, further k-points of its own for the field's response): 84 s on 16 vCPUs (Intel Xeon).", "phono3py and FourPhonon, phonon Boltzmann transport with three-phonon scattering and randomly sampled four-phonon processes, after a fit of force constants to given forces (60 atoms, 63 three-phonon q-points): 24 min on 32 vCPUs (AMD EPYC).", "Together these used 23 vCPU-hours."]}}